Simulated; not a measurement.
{"formula": "Sr2NiN2", "space_group": "I4/mmm", "property": "refractive index and optical absorption", "method": {"name": "r²SCAN by independent particles, moved to HSE06's gap, without excitons, local fields, phonons or spin–orbit coupling", "program": "our DFT code", "known_error": "We have no test on magnets, and in our tests on 54 other crystals with direct gaps over 1.2 eV, it missed the refractive index measured below the gap by 3% on average."}, "notes": ["HSE06 can open a false gap in a magnetic chalcogenide, pnictide or intermetallic compound of V, Cr, Fe, Co or Ni that is really a metal, or make a real gap far too wide: in one of our tests three times the measured one.", "The onsets share the error of HSE06's gap. In our tests on 44 magnetic insulators of 3d metals, HSE06 missed the measured gap, mostly an edge of absorption, by 0.7 eV on average, and was usually too wide.", "The remaining notes are on the crystal's structure and ground state.", "r²SCAN can choose the wrong magnetic order, or give one to a crystal that really has none."], "caution": "Some of these results are doubtful; see the notes after them.", "values": {"refractive_index_at_long_wavelengths": 2.4, "electronic_permittivity": 5.76, "refractive_index_at_589_nm": 2.63, "refractive_index_at_589_nm_by_polarisation": {"across c": 2.42, "along c": 3.0}, "birefringence_at_long_wavelengths": 0.463, "birefringence_at_589_nm": 0.596, "abbe_number": null, "onset_of_direct_absorption_at_1_per_μm_eV": 2.81, "onset_above_band_gap_eV": 0.26, "onset_of_direct_absorption_at_10_per_μm_eV": 3.1, "direct_absorption_at_589_nm_per_μm": 0, "efficiency_of_an_ideal_solar_cell_0.5_μm_thick_by_direct_absorption_percent": 6.3}, "structure": {"cell": {"a": 3.819, "c": 12.442}, "sites": [["Sr", "4e", 0, 0, 0.3515], ["Ni", "2a", 0, 0, 0], ["N", "4e", 0, 0, 0.14]], "relaxed_in": "r²SCAN", "starting_structure": "a calculated one from the Materials Project"}, "ground_state": {"method": "r²SCAN", "program": "our DFT code", "energy_above_hull_meV_per_atom": 0, "magnetic_order": "antiferromagnetic", "kind_of_order_is_decided_in_this_method": false}, "repeats": [{"of": "an absorption spectrum", "report": ["Where the record gives no value, any figure that this repeat has for it isn't a value either.", "Optical spectrum by independent particles, in VASP with r²SCAN, on the structure that r²SCAN relaxed in our DFT code, without excitons, local fields, phonons or spin–orbit coupling. It takes from our DFT code what the highest bands add to ε₁. VASP's own direct gap at our DFT code's k-point is 1.35 eV, against 1.34 in our DFT code. VASP's spectrum is moved to the first run's gaps in HSE06, which weren't repeated here.", "It gives: Kane energy of the transition across the least direct gap, 0.01 eV; photon energy at which absorption reaches 1 per μm, 2.82 eV; height of the onset of absorption above the band gap, 0.28 eV; absorption coefficient at 589 nm, 0.00 per μm; spread of the onset of absorption between polarisations, 0.04 eV; refractive index at 589 nm, 2.62; birefringence at 589 nm, 0.599; electronic permittivity by independent particles, 5.74; long-wave birefringence by independent particles, 0.464; limiting solar efficiency of a film 500 nm thick, 6.1%.", "The order of its spins splits polarisations that the printed crystal makes alike, so we don't rely on its spread of the onsets."]}], "notes_on_the_results": {"notes": ["Every transition is moved up by 1.45 eV, which makes the least direct gap 2.79 eV, as in HSE06. The band gap in HSE06 is 2.55 eV, and without phonons nothing is absorbed between the two.", "The transition across r²SCAN's least direct gap is forbidden or nearly so: its Kane energy 2|p|²/m is under 0.01 eV. The first transition at that point whose mean Kane energy is 1 eV or more lies 2.89 eV higher.", "The polarisations' onsets lie close together: their spread, from where one reaches 1 per μm to where all do, is 0.05 eV.", "Up to 10 eV, the mean ε₂, smoothed, has peaks of 6.7 at 3.2 eV, 10 at 3.8 eV, 6.2 at 5.7 eV and 3.7 at 7.6 eV.", "The mean index rises by 0.2617 from 656 to 486 nm, for an Abbe number of 6.2, which doesn't count, since with phonons the crystal would absorb some of that light across its indirect gap.", "Sunlight (AM1.5G) offers 5.7 mA/cm² above the band gap of 2.55 eV, of which a film 500 nm thick on a mirror, with no reflection at its front, absorbs 3.1 by direct transitions. With only the radiative loss of a perfect absorber with that gap, a film's efficiency would be 6.3%. That is as uncertain as the absorption near the edge.", "The shift exceeds the gap that it corrects, so the strength of the absorption near the edge is uncertain. Where that absorption is strong, the index is uncertain too, even at long wavelengths. In a magnet one shift for all transitions is crude, and those within an ion's own shell, which colour many such crystals, are missing. Its magnetic order, with its orbitals, has less symmetry than the given structure, and so adds to any difference between polarisations. Domains, or warmth, would average that part out.", "The order of its spins splits polarisations that the given structure makes alike, so the spread of the onsets is unsure, and the birefringence may owe something to that order.", "The remaining notes are on the crystal's structure and ground state.", "The magnetic order is undecided, since the states that were compared may fill their orbitals differently.", "In its magnetic order, a distortion strains the crystal by up to 0.3%, which is averaged out in the structure that is given.", "Without a U, the gap in r²SCAN of a compound with moments on an open d shell can be several times too narrow."]}, "run_times": {"this_property": ["Our DFT code, HSE06 single point with band energies (10 atoms, 36 k-points, bands at 4 k-points, spin-polarised): 20 s on 16 vCPUs (AMD EPYC).", "Our DFT code, r²SCAN single point with independent-particle optics, 2 runs (10 atoms, 225 k-points, spin-polarised): 15 s (1 k-point for the optics, 45 empty bands) and 2.9 min (67 empty bands) on 16 vCPUs (AMD EPYC).", "Together these used 56 vCPU-minutes."]}}